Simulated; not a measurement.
{"formula": "Sr8PtSi2O14", "space_group": "C2", "property": "refractive index and optical absorption", "method": {"name": "r²SCAN by independent particles, moved to HSE06's gap, without excitons, local fields, phonons or spin–orbit coupling", "program": "dft", "known_error": "In our tests on 54 crystals with direct gaps over 1.2 eV, it missed the refractive index measured below the gap by 3% on average, while Abbe numbers were about a quarter too high, and absorption near the edge was often only half the measured."}, "notes": ["If p, d or f levels of Pt form a band edge, spin–orbit coupling mixes them, which can brighten a weak or forbidden transition, though not one that parity forbids, and can shrink the spread between polarisations.", "If this gap lies between the filled and the empty d levels of Pt, excitations within that shell can absorb light far below it.", "The onsets share the error of HSE06's gap. We have no test on such crystals, and in our tests on nine compounds of Pd, Pt or Ir without moments, none an oxide, fluoride or chloride, HSE06 missed the measured gap by 0.3 eV on average, either way.", "Coordinates of k are in the reciprocal axes of the conventional cell.", "The remaining notes are on the crystal's structure and ground state.", "In our tests on compounds of Rh, Ir, Pd, Pt or Au with oxygen or a halogen, the gap in r²SCAN was typically 30 to 50% narrower than HSE06's, which may itself be too wide."], "caution": "Some of these results are doubtful; see the notes after them.", "values": {"refractive_index_at_long_wavelengths": 1.84, "electronic_permittivity": 3.39, "refractive_index_at_589_nm": 1.87, "refractive_index_at_589_nm_by_polarisation": {"along b": 1.84, "at 22° from c": 1.88, "at 43° from a": 1.89}, "birefringence_at_long_wavelengths": 0.051, "birefringence_at_589_nm": 0.054, "abbe_number": 39, "onset_of_direct_absorption_at_1_per_μm_eV": 4.18, "onset_above_band_gap_eV": 0.14, "onset_of_direct_absorption_at_10_per_μm_eV": 5.47, "direct_absorption_at_589_nm_per_μm": 0, "efficiency_of_an_ideal_solar_cell_0.5_μm_thick_by_direct_absorption_percent": 0.0}, "structure": {"cell": {"a": 18.93, "b": 5.729, "c": 7.183, "beta": 110.54}, "sites": [["Sr", "4c", 0.0225, 0, 0.8007], ["Sr", "4c", 0.0924, 0.4808, 0.4596], ["Sr", "4c", 0.167, 0.5014, 0.9956], ["Sr", "4c", 0.1852, 0.9958, 0.292], ["Pt", "2a", 0, 0.5003, 0], ["Si", "4c", 0.1712, 0.9787, 0.7063], ["O", "4c", 0.0383, 0.5033, 0.7598], ["O", "4c", 0.0802, 0.261, 0.1414], ["O", "4c", 0.0799, 0.7381, 0.1406], ["O", "4c", 0.0874, 0.0205, 0.541], ["O", "4c", 0.1737, 0.0283, 0.9315], ["O", "4c", 0.1974, 0.7086, 0.6965], ["O", "4c", 0.2302, 0.1551, 0.6565]], "relaxed_in": "r²SCAN", "starting_structure": "a calculated one from the Materials Project"}, "ground_state": {"method": "r²SCAN", "program": "dft", "energy_above_hull_meV_per_atom": 3, "magnetic_order": "none"}, "notes_on_the_results": {"notes": ["Every transition is moved up by 1.33 eV, which makes the least direct gap 4.09 eV, as in HSE06. The band gap in HSE06 is 4.04 eV, and without phonons nothing is absorbed between the two.", "The transition across r²SCAN's least direct gap, at the zone-boundary point k = (0.5, 0.5, 0), is forbidden or nearly so: its Kane energy 2|p|²/m is under 0.01 eV. The first transition at that point whose mean Kane energy is 1 eV or more lies 1.41 eV higher.", "Some polarisation reaches 1 per μm at 4.12 eV, and each has done so by 4.83 eV. But they don't all reach it at once until 5.65 eV.", "Up to 11 eV, the mean ε₂, smoothed, has 5 peaks, of which the lowest in energy and the most prominent are 0.21 at 4.4 eV, 2.3 at 6.5 eV, 3.1 at 7.3 eV and 3.9 at 10.0 eV.", "Spin–orbit coupling, which is left out, narrows the least direct gap by 0.08 eV, and may move the onsets by as much."]}, "run_times": {"this_property": ["HSE06 single point with band energies (25 atoms, 36 k-points, bands at 3 k-points): 78 s on 16 vCPUs (AMD EPYC).", "r²SCAN single point with independent-particle optics, 2 runs (25 atoms, 48 k-points): 47 s (1 k-point for the optics, 85 empty bands) and 11 min (122 empty bands) on 4 vCPUs (AMD EPYC).", "Together these used 68 vCPU-minutes."]}}